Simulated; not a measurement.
{"material": "amorphous Ca₀.₈Si₀.₂O₁.₀₃N₀.₁₁ on 4H-SiC", "family": "amorphous insulators on GaN and silicon carbide", "design": {"channel": "4H-SiC", "host": "Ca", "guest": "Si", "share": 0.2, "nitrogen": 0.1}, "what": "one cell of amorphous Ca₀.₈Si₀.₂O₁.₀₃N₀.₁₁", "formula": "Ca43N6O56Si11", "method": "Quenched from the melt with the learned potential PET-MAD, which also gave the vibrations, and relaxed with its cell in r²SCAN (our DFT code). The gap with vibrations is from one snapshot, so its difference from the gap at rest is noisy. A gap is at Γ. It passes over one filled level for every 20 anions, and up to as many empty ones that are spread over fewer than ten atoms. The optical permittivity is from r²SCAN in VASP.", "check_against_measurements": {"summary": "Barriers for holes were compared with 18 photoemission values from three groups, mostly of simple oxides on GaN. A change of insulator within one group's values was 0.63 eV off, against 1.03 eV for predicting no change, but among the metal oxides alone it was hardly better than predicting no change. Barriers for electrons failed the same check (1.6 eV off, no better than no change), and oxynitrides, the interface's own dipole and the other properties are unchecked.", "properties": {"barrier for holes": {"bar": "missed, with an error in a change of 0.63 eV, where 0.5 was allowed and predicting no change gives 1.03", "least_change_taken_as_resolved": "0.65 eV"}}, "failed": {"barrier for electrons": "an error in a change of 1.63 eV, against a bar of 0.50 and 1.60 for predicting no change"}}, "caveats": ["By our own rule, a cell is partly crystallised if its cations' strongest Bragg peak is over half a perfect crystal's. Glassy ones have 0.15 to 0.4 of it, and some lie between.", "The hybrid's gaps of these glasses can miss those of real films by about 2 eV either way. Silica's is 9.9 eV against a measured 8.9 (Afanas'ev and Stesmans, 2000), and MgO's barriers on GaN are 2.3 eV for holes and 0.1 for electrons, against a measured 1.2 and 2.8 (Supardan and colleagues, 2019)."], "caution": "Some of these results are doubtful; see the notes after them.", "quench_ps": 13.8, "partly_crystallised": false, "gap_ev": {"r2scan": 2.641, "hse06": 3.394, "dielectric_dependent_pbe0": 4.725, "dielectric_dependent_pbe0_with_vibrations": 4.584}, "cations": {"Ca": {"anions_around": 5.186, "median_bond_angstrom": 2.345}, "Si": {"anions_around": 3.909, "median_bond_angstrom": 1.644}}, "largest_force_left_ev_angstrom": 0.049, "structure_from_learned_potential": {"lattice_angstrom": [[12.28, 0.0, 0.0], [0.0, 12.28, 0.0], [0.0, 0.0, 12.28]], "sites_fractional": [["O", 0.784, 0.2197, 0.5357], ["O", 0.2088, 0.4569, 0.4902], ["O", 0.3323, 0.9755, 0.5225], ["O", 0.9188, 0.2225, 0.975], ["O", 0.6124, 0.0994, 0.5977], ["O", 0.566, 0.8725, 0.4405], ["Si", 0.8957, 0.7087, 0.9355], ["Ca", 0.7452, 0.1982, 0.0343], ["Si", 0.8328, 0.5827, 0.4592], ["Si", 0.844, 0.9428, 0.6287], ["O", 0.0942, 0.6005, 0.6987], ["N", 0.4595, 0.9344, 0.258], ["O", 0.9015, 0.3375, 0.2241], ["O", 0.1996, 0.2776, 0.005], ["Ca", 0.5529, 0.3977, 0.1186], ["O", 0.1508, 0.0989, 0.1846], ["Ca", 0.5907, 0.545, 0.4354], ["Ca", 0.8498, 0.2068, 0.8064], ["Si", 0.9203, 0.8677, 0.0508], ["Si", 0.7159, 0.1056, 0.5125], ["O", 0.6899, 0.0665, 0.1409], ["Ca", 0.043, 0.6178, 0.094], ["Ca", 0.0651, 0.1292, 0.0205], ["Ca", 0.0437, 0.2306, 0.2737], ["Ca", 0.0253, 0.4845, 0.8209], ["Si", 0.1325, 0.3542, 0.5152], ["Ca", 0.7049, 0.7533, 0.8201], ["O", 0.1624, 0.8982, 0.7452], ["O", 0.2753, 0.7474, 0.6043], ["Ca", 0.569, 0.2722, 0.671], ["Ca", 0.4103, 0.7568, 0.4833], ["Ca", 0.6341, 0.9122, 0.0719], ["Si", 0.1784, 0.7436, 0.3111], ["O", 0.8991, 0.5776, 0.9419], ["Ca", 0.5456, 0.1357, 0.2259], ["Si", 0.5153, 0.6255, 0.2131], ["Ca", 0.6532, 0.0129, 0.7598], ["O", 0.4608, 0.002, 0.7943], ["N", 0.3749, 0.1749, 0.347], ["O", 0.7833, 0.4637, 0.4178], ["Ca", 0.0077, 0.4773, 0.3135], ["O", 0.6705, 0.1621, 0.8622], ["Ca", 0.7589, 0.459, 0.2194], ["N", 0.8032, 0.998, 0.5099], ["O", 0.7439, 0.8655, 0.6768], ["Ca", 0.4929, 0.0374, 0.4585], ["Si", 0.1776, 0.3944, 0.0655], ["O", 0.471, 0.5101, 0.2794], ["O", 0.0073, 0.7667, 0.9953], ["Ca", 0.0003, 0.9095, 0.8086], ["Ca", 0.7859, 0.2613, 0.3456], ["Ca", 0.3352, 0.402, 0.6515], ["Ca", 0.4683, 0.3355, 0.3783], ["O", 0.4883, 0.4032, 0.5469], ["O", 0.6388, 0.5908, 0.1799], ["O", 0.2039, 0.8467, 0.2304], ["O", 0.0997, 0.7885, 0.407], ["Ca", 0.7371, 0.4667, 0.8686], ["O", 0.6135, 0.6042, 0.8529], ["O", 0.9651, 0.5864, 0.4636], ["Ca", 0.2953, 0.2171, 0.1685], ["Ca", 0.4866, 0.1548, 0.9081], ["O", 0.6606, 0.114, 0.3895], ["O", 0.6206, 0.3163, 0.2644], ["O", 0.1916, 0.2849, 0.6096], ["O", 0.4532, 0.2544, 0.0615], ["Ca", 0.1377, 0.894, 0.5533], ["Ca", 0.9624, 0.1255, 0.4944], ["Si", 0.4691, 0.9074, 0.8882], ["O", 0.5985, 0.8765, 0.8879], ["O", 0.3901, 0.804, 0.8594], ["O", 0.1298, 0.6362, 0.2462], ["O", 0.7691, 0.6746, 0.3897], ["Ca", 0.2573, 0.1433, 0.504], ["O", 0.548, 0.6612, 0.5615], ["Ca", 0.78, 0.9948, 0.2904], ["O", 0.8968, 0.7425, 0.8087], ["Ca", 0.2385, 0.6906, 0.7655], ["N", 0.4285, 0.6657, 0.1171], ["O", 0.2892, 0.466, 0.0593], ["Ca", 0.4537, 0.6385, 0.9301], ["O", 0.7933, 0.599, 0.5866], ["O", 0.6699, 0.4076, 0.7117], ["O", 0.7221, 0.3858, 0.0388], ["Ca", 0.1594, 0.6295, 0.5159], ["O", 0.1198, 0.0436, 0.4416], ["Ca", 0.8148, 0.398, 0.608], ["O", 0.3616, 0.529, 0.798], ["N", 0.807, 0.7924, 0.0064], ["Ca", 0.9454, 0.6877, 0.6423], ["O", 0.9032, 0.565, 0.1861], ["Ca", 0.6877, 0.7729, 0.526], ["O", 0.4215, 0.2785, 0.7775], ["O", 0.1528, 0.3765, 0.1957], ["O", 0.5239, 0.7125, 0.3187], ["O", 0.9661, 0.9736, 0.9887], ["O", 0.2855, 0.6874, 0.3664], ["Ca", 0.3598, 0.8417, 0.1236], ["Ca", 0.3525, 0.3701, 0.9132], ["Ca", 0.543, 0.5392, 0.696], ["Ca", 0.3313, 0.9121, 0.6956], ["O", 0.8942, 0.3815, 0.7717], ["Ca", 0.2972, 0.5514, 0.2261], ["O", 0.9175, 0.1084, 0.3194], ["N", 0.0267, 0.3134, 0.4484], ["Ca", 0.9113, 0.3919, 0.0501], ["O", 0.9559, 0.8719, 0.6166], ["O", 0.8677, 0.0346, 0.7253], ["Si", 0.5526, 0.849, 0.309], ["Ca", 0.2876, 0.9986, 0.319], ["Ca", 0.0475, 0.9662, 0.2827], ["O", 0.6695, 0.849, 0.2449], ["O", 0.4489, 0.9617, 0.0068], ["Ca", 0.7901, 0.7123, 0.2069], ["O", 0.0816, 0.4599, 0.0018], ["O", 0.9163, 0.8745, 0.1822]]}, "structure_after_r2scan": {"lattice_angstrom": [[12.439, -0.263, 0.264], [-0.263, 12.268, -0.206], [0.264, -0.206, 12.149]], "sites_fractional": [["O", 0.7861, 0.2088, 0.538], ["O", 0.184, 0.4762, 0.4302], ["O", 0.3234, 0.9903, 0.526], ["O", 0.9181, 0.2217, 0.9671], ["O", 0.613, 0.0868, 0.6029], ["O", 0.5536, 0.8711, 0.4496], ["Si", 0.9006, 0.7079, 0.9363], ["Ca", 0.7473, 0.1903, 0.035], ["Si", 0.8224, 0.5785, 0.4682], ["Si", 0.8419, 0.9396, 0.6267], ["O", 0.0964, 0.6041, 0.6971], ["N", 0.4642, 0.9307, 0.2633], ["O", 0.8957, 0.3361, 0.2239], ["O", 0.1988, 0.2841, 0.0028], ["Ca", 0.5573, 0.3938, 0.1191], ["O", 0.1364, 0.1102, 0.1703], ["Ca", 0.5932, 0.5537, 0.4095], ["Ca", 0.8438, 0.2108, 0.8], ["Si", 0.9159, 0.8685, 0.0536], ["Si", 0.7165, 0.093, 0.5137], ["O", 0.6854, 0.0562, 0.1386], ["Ca", 0.0443, 0.6244, 0.0945], ["Ca", 0.0642, 0.1341, 0.0048], ["Ca", 0.0337, 0.2364, 0.2689], ["Ca", 0.0402, 0.4822, 0.82], ["Si", 0.134, 0.3713, 0.4929], ["Ca", 0.7143, 0.7536, 0.8291], ["O", 0.1479, 0.9706, 0.7336], ["O", 0.2723, 0.7602, 0.6172], ["Ca", 0.5817, 0.2659, 0.6658], ["Ca", 0.4101, 0.7481, 0.4929], ["Ca", 0.6205, 0.8953, 0.0787], ["Si", 0.1761, 0.746, 0.3155], ["O", 0.9084, 0.5772, 0.9379], ["Ca", 0.5414, 0.1233, 0.2289], ["Si", 0.514, 0.6227, 0.2084], ["Ca", 0.6479, 0.0037, 0.7633], ["O", 0.4597, 0.9935, 0.8003], ["N", 0.3722, 0.1741, 0.3424], ["O", 0.7769, 0.4575, 0.4231], ["Ca", 0.0038, 0.4847, 0.3151], ["O", 0.6691, 0.1547, 0.8668], ["Ca", 0.761, 0.4534, 0.2192], ["N", 0.7987, 0.9855, 0.5073], ["O", 0.7434, 0.861, 0.682], ["Ca", 0.4903, 0.0378, 0.4668], ["Si", 0.1765, 0.4005, 0.0682], ["O", 0.4578, 0.5078, 0.2701], ["O", 0.0064, 0.7716, 0.9996], ["Ca", 0.992, 0.9276, 0.803], ["Ca", 0.7782, 0.2592, 0.3499], ["Ca", 0.3636, 0.3993, 0.667], ["Ca", 0.4695, 0.3352, 0.3772], ["O", 0.5076, 0.3969, 0.5482], ["O", 0.6388, 0.5814, 0.2007], ["O", 0.2018, 0.8499, 0.2357], ["O", 0.0998, 0.7831, 0.4199], ["Ca", 0.7503, 0.4636, 0.8679], ["O", 0.6297, 0.5949, 0.8404], ["O", 0.9528, 0.5825, 0.4734], ["Ca", 0.2897, 0.2168, 0.1655], ["Ca", 0.4876, 0.1554, 0.907], ["O", 0.6617, 0.1053, 0.3928], ["O", 0.6194, 0.3123, 0.2649], ["O", 0.2155, 0.3274, 0.5787], ["O", 0.4459, 0.2602, 0.0565], ["Ca", 0.1324, 0.9115, 0.5532], ["Ca", 0.9586, 0.1238, 0.4933], ["Si", 0.4585, 0.8998, 0.8933], ["O", 0.5814, 0.8551, 0.8883], ["O", 0.3706, 0.8006, 0.8658], ["O", 0.1281, 0.638, 0.2475], ["O", 0.7643, 0.6664, 0.3964], ["Ca", 0.2505, 0.1553, 0.5038], ["O", 0.5485, 0.6567, 0.5523], ["Ca", 0.7796, 0.9935, 0.2823], ["O", 0.9025, 0.7474, 0.8111], ["Ca", 0.2541, 0.6718, 0.7696], ["N", 0.4611, 0.675, 0.1011], ["O", 0.2891, 0.4716, 0.0714], ["Ca", 0.4697, 0.6426, 0.9132], ["O", 0.7813, 0.5994, 0.5979], ["O", 0.6984, 0.3872, 0.71], ["O", 0.7282, 0.3818, 0.0377], ["Ca", 0.1587, 0.6398, 0.5204], ["O", 0.1184, 0.0488, 0.4344], ["Ca", 0.8459, 0.3853, 0.5991], ["O", 0.3542, 0.5257, 0.8069], ["N", 0.8067, 0.785, 0.011], ["Ca", 0.9442, 0.6853, 0.644], ["O", 0.9031, 0.5668, 0.1877], ["Ca", 0.6836, 0.7825, 0.5219], ["O", 0.4327, 0.2781, 0.7807], ["O", 0.1421, 0.3816, 0.1985], ["O", 0.5135, 0.7094, 0.3204], ["O", 0.9572, 0.976, 0.9901], ["O", 0.2838, 0.6971, 0.3658], ["Ca", 0.3628, 0.8292, 0.1309], ["Ca", 0.3582, 0.3715, 0.9246], ["Ca", 0.6074, 0.5328, 0.6663], ["Ca", 0.3139, 0.9298, 0.7032], ["O", 0.9104, 0.3802, 0.7676], ["Ca", 0.2769, 0.5311, 0.2567], ["O", 0.9141, 0.1096, 0.3201], ["N", 0.0194, 0.3133, 0.4599], ["Ca", 0.9154, 0.3895, 0.0472], ["O", 0.9518, 0.8711, 0.6149], ["O", 0.8647, 0.0388, 0.7193], ["Si", 0.5483, 0.8452, 0.3155], ["Ca", 0.2939, 0.9927, 0.3324], ["Ca", 0.0501, 0.9778, 0.2706], ["O", 0.668, 0.8428, 0.2543], ["O", 0.4429, 0.9572, 0.0147], ["Ca", 0.7894, 0.7099, 0.2115], ["O", 0.0862, 0.4644, 0.0046], ["O", 0.9123, 0.8769, 0.1867]]}, "notes_on_the_results": {"known_limit": "Against 12 measured cases on GaN and SiC, ten of this method's conduction edges were within about 0.8 eV, as often high as low. MgO's was about 3 eV too low, and that of an oxide of Al and Ti 1.5 eV too high. So a change in the barrier for electrons between insulators was no better than predicting none. "}, "run_times": ["r²SCAN and HSE06 on the channel's crystal in our DFT code (8 atoms): 8 s on 16 vCPUs (Intel Xeon).", "melt, quench and vibrations of the glass with PET-MAD, 6 runs (116 atoms): 1,900 to 2,046 s each on 4 vCPUs (AMD EPYC).", "r²SCAN relaxation of the glass in our DFT code, 6 runs (116 atoms): 122 to 689 s each on 16 vCPUs (AMD EPYC, Intel Xeon).", "levels of the glass in our DFT code, once with HSE06 and twice with dielectric-dependent PBE0, 6 runs (116 atoms): 315 to 653 s each on 16 vCPUs (AMD EPYC, Intel Xeon).", "melt and quench of the insulator on the channel with PET-MAD, 10 runs (287 atoms): 526 to 1,738 s each on 16 vCPUs (AMD EPYC, Intel Xeon).", "r²SCAN relaxation of the stack in our DFT code, 10 runs (383 atoms): 188 to 873 s each on 16 vCPUs (AMD EPYC, Intel Xeon)."]}